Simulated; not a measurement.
{"formula": "KAuCO3", "space_group": "Ibca", "property": "electric field gradients and quadrupole couplings", "method": {"name": "r²SCAN", "program": "dft", "known_error": "These runs use's own PAW data, which differ from the ground state's."}, "notes": ["The gradients are for atoms at rest. Vzz is the tensor's principal value of largest size. A coupling is the size of eQVzz/h, for the isotope's tabulated quadrupole moment Q (Stone, IAEA, INDC(NDS)-0833, 2021). A site's number counts its element's sites in the structure's order.", "Spin–orbit coupling is left out, which can move the gradients at and beside Au. In our tests it moved some heavy elements' by next to nothing, and Bi's in Bi₂Se₃ by over half.", "The remaining notes are on the crystal's structure and ground state.", "In our tests on compounds of Rh, Ir, Pd, Pt or Au with oxygen or a halogen, the gap in r²SCAN was typically 30 to 50% narrower than HSE06's, which may itself be too wide."], "caution": "Some of these results are doubtful; see the notes after them.", "values": {"sites": {"K": {"Vzz_1e21_V_per_m2": 1.58, "asymmetry": 0.12, "isotope": "39K", "quadrupole_coupling_size_MHz": 2.31, "highest_NQR_line_MHz": 1.16}, "Au": {"Vzz_1e21_V_per_m2": -21.0, "asymmetry": 0.44, "Vzz_axis": "towards a neighbouring O", "isotope": "197Au", "quadrupole_coupling_size_MHz": 278, "highest_NQR_line_MHz": 143}, "C": {"Vzz_1e21_V_per_m2": 2.96, "asymmetry": 0.36}, "O1": {"Vzz_1e21_V_per_m2": -12.2, "asymmetry": 0.89, "isotope": "17O", "quadrupole_coupling_size_MHz": 7.57, "highest_NQR_line_MHz": 2.04}, "O2": {"Vzz_1e21_V_per_m2": 12.9, "asymmetry": 0.37, "isotope": "17O", "quadrupole_coupling_size_MHz": 7.96, "highest_NQR_line_MHz": 2.33}}}, "structure": {"cell": {"a": 5.695, "b": 5.96, "c": 20.456}, "sites": [["K", "8e", 0, 0.25, 0.1801], ["Au", "8d", 0.25, 0.1434, 0], ["C", "8e", 0, 0.25, 0.3731], ["O", "8e", 0, 0.25, 0.3109], ["O", "16f", 0.1529, 0.1258, 0.9029]], "relaxed_in": "r²SCAN", "starting_structure": "a guess, made by putting other elements into another crystal's structure, and relaxing or resizing it with learned potentials"}, "ground_state": {"method": "r²SCAN", "program": "dft", "energy_above_hull_meV_per_atom": 0, "magnetic_order": "none"}, "notes_on_the_results": {"notes": ["By Löwdin's projections in the DFT code, Au's d orbitals hold 9.60 electrons, and dxy + dx²−y² − (dxz + dyz)/2 − dz² is +0.33, with z along the axis of Vzz. These counts move charge from anions to cations, so they compare only between sites with like neighbours, and to about 0.03 electron. A positive imbalance makes Vzz more positive, but uneven p orbitals, which aren't counted, often outweigh it.", "The gradient at Au is less sure than the known error says. Those of linear gold(I) were 11 to 38% too small, and those of square-planar gold(III) up to 1.9 mm/s off, most of all where the measured one is near zero.", "Where the asymmetry is near 1, Vzz's sign and axis say little."]}, "run_times": {"this_property": ["r²SCAN single point with electric field gradients (24 atoms, 147 k-points): 48 s on 4 vCPUs (Intel Xeon).", "r²SCAN single point (24 atoms, 147 k-points): 8 s on 16 vCPUs (AMD EPYC).", "Together these used 5.3 vCPU-minutes."]}}